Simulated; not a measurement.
{"formula": "Cs2AgSc3F12", "space_group": "R-3m", "property": "relaxed structure and formation energy", "method": {"name": "r²SCAN", "program": "dft", "known_error": "On oxides and halides in our tests, it missed measured formation enthalpies by 0.07 eV per atom and volumes by 1% on average. Its competing phases and elements may have used any of our builds. Put on one zero, their energies agreed within 0.13 meV per atom in nine of ten, but about one magnetic run in fifty ended in another state."}, "notes": ["A learned potential took the relaxation's first steps, and DFT finished it. No distortion of lower symmetry was looked for, except any that an order of spins or orbitals brings, so the crystal may be unstable against one.", "The hull is built from a list of measured and predicted phases of these elements, in the same method. Most of those were relaxed by a learned potential and then loosely by DFT, which in a few left the potential's cell as it was.", "In our tests the cohesive energies of 22 transition metals missed by 0.4 eV per atom on average, and a compound carries its elements' errors in proportion.", "A label such as F1 counts that element's sites, in the structure's order.", "The formation energy is relative to bcc Cs, fcc Ag, hcp Sc (ferromagnetic in r²SCAN, unlike the real metal; the moments lower that metal by about 40 meV per Sc atom) and F₂ molecules.", "Our list of phases has no other structure of this formula, so none was compared.", "r²SCAN puts Cu's and Ag's filled d levels too high, so such a compound's gap is typically 1 to 2 eV too narrow, and can close."], "values": {"formation_energy_eV_per_atom": -3.664, "energy_above_hull_meV_per_atom": 24, "cohesive_energy_eV_per_atom": 5.16, "band_gap_eV": 4.05, "gap_is_direct": false, "least_direct_gap_eV": 4.15, "density_g_per_cm3": 3.78, "volume_Å3_per_atom": 17.98, "magnetic_order": "none", "dimensions_of_bonding": 3, "is_polar": false, "nearest_neighbours_Å": {"Sc–F": 1.97, "Ag–F": 2.49, "Cs–F": 2.99}, "neighbours": {"Cs": "9 F (3 at 2.99, 3 at 3.57 and 3 at 3.59 Å) [6 more F at 3.91 Å]", "Ag": "6 F at 2.49 Å [AgF₆ octahedron, angles 78 to 102°]", "Sc": "6 F (2 at 1.97 and 4 at 2.03 Å) [ScF₆ octahedron, angles 87 to 93°]", "F1": "2 Sc at 2.03 Å (147° apart) and 2 Cs at 3.57 and 3.59 Å", "F2": "1 Sc at 1.97 Å, 1 Ag at 2.49 Å (Sc–F–Ag 117°) and 1 Cs at 2.99 Å"}, "shortest_distances_of_other_pairs_Å": {"Ag–Sc": 3.81, "Sc–Sc": 3.9}, "lowest_mixture_of_other_formulas": [{"formula": "CsSc3F10", "space_group": "Pmma", "share_of_atoms": 0.622, "formation_energy_eV_per_atom": -4.124, "structure_is_from": "the Materials Project"}, {"formula": "Cs2AgScF6", "space_group": "Fm-3m", "share_of_atoms": 0.333, "formation_energy_eV_per_atom": -3.212, "structure_is_from": "the Materials Project"}, {"formula": "AgF", "space_group": "P6_3/mmc", "share_of_atoms": 0.044, "formation_energy_eV_per_atom": -1.159, "structure_is_from": "our own calculations"}], "energy_above_that_mixture_meV_per_atom": 24}, "structure": {"cell": {"a": 7.796, "c": 18.444}, "sites": [["Cs", "6c", 0, 0, 0.3786], ["Ag", "3a", 0, 0, 0], ["Sc", "9d", 0.5, 0, 0.5], ["F", "18h", 0.1264, 0.8736, 0.1676], ["F", "18h", 0.1651, 0.8349, 0.9401]], "relaxed_in": "r²SCAN", "before_relaxation": {"source": "a calculated one from the Alexandria database", "space_group": "R-3m", "cell": {"a": 7.892, "c": 18.953}, "sites": [["Cs", "6c", 0, 0, 0.3743], ["Ag", "3a", 0, 0, 0], ["Sc", "9d", 0.5, 0, 0.5], ["F", "18h", 0.1257, 0.8743, 0.168], ["F", "18h", 0.1649, 0.8351, 0.9383]]}}, "notes_on_the_results": {"notes": ["Through its 6 F, Ag shares corners with 6 Sc. Through its 6 F, Sc shares corners with 2 Ag and 4 Sc (Sc–F–Sc 147°). That count leaves out Cs.", "The AgF in the mixture lies 20 meV per atom below a measured form, which is in space group Fm-3m (COD 9008598).", "No moments survive from a start with parallel spins.", "The band gap is indirect, from the zone-boundary point k = (0, 0, 1.5) to Γ. The least direct gap lies at Γ. Here k is in the reciprocal axes of the conventional cell."]}, "run_times": {"relaxation_and_ground_state": ["The learned potential PET-MAD, first guess at the structure, which DFT may not use (18 atoms): 11 s on 4 vCPUs (Intel Xeon).", "r²SCAN single point (18 atoms, 3×3×3 k-mesh, spin-polarised): 10 s on 4 vCPUs (Intel Xeon).", "r²SCAN relaxation, 2 runs (18 atoms, 3×3×3 k-mesh): 17 s (6 steps) and 28 s (4 steps) on 4 vCPUs (Intel Xeon).", "r²SCAN relaxation (18 atoms, 5×5×5 k-mesh, 2 steps): 9 s on 16 vCPUs (Intel Xeon).", "r²SCAN single point with band energies (18 atoms, 3×3×3 k-mesh, bands at 50 k-points): 9 s on 16 vCPUs (Intel Xeon).", "r²SCAN single point with band energies (18 atoms, 3×3×3 k-mesh, bands at 18 k-points): 24 s on 4 vCPUs (Intel Xeon).", "Together these used 11 vCPU-minutes."]}}